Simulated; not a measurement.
{"formula": "Cs2SnO12H6", "space_group": "P-3", "property": "effective masses", "method": {"name": "r²SCAN+rVV10 without spin–orbit coupling or phonons, as the bare bands' conductivity masses, averaged over each edge's carriers at 300 K", "program": "The DFT code and BoltzTraP2 26.3.1", "known_error": "We have no test on bands as narrow as its holes', whose masses depend strongly on the functional, and whose real carriers often hop as small polarons, while in our tests the electrons' masses of 12 semiconductors were 8% off HSE06's."}, "notes": ["A carrier's mass is the harmonic mean over directions.", "The distance to the next band is the least at one k-point, among the states within 0.1 eV of the edge.", "Values are capped at 50 mₑ. A heavier mass is only rough, and the interpolation's noise can make it far too light.", "Coordinates of k are in the reciprocal axes of the conventional cell.", "The remaining notes are on the crystal's structure and ground state.", "The gap in r²SCAN+rVV10 is typically 20 to 30% too narrow, by our tests."], "values": {"electron_mass_mₑ": 2.1, "electron_masses_by_direction_mₑ": {"in the ab plane": 2.5, "along c": 1.6}, "electron_density_of_states_mass_mₑ": 3.4, "effective_density_of_conduction_states_at_300_K_per_cm3": 1.6e+20, "conduction_bottom_at": "near k = (0.64, −0.34, 0.46)", "distance_to_the_next_conduction_band_eV": 1.05, "hole_mass_mₑ": 7.9, "hole_masses_by_direction_mₑ": {"in the ab plane": "over 50", "along c": 2.9}, "hole_density_of_states_mass_mₑ": 15, "effective_density_of_valence_states_at_300_K_per_cm3": 1.5e+21, "valence_top_at": "L", "distance_to_the_next_valence_band_eV": 0.0}, "structure": {"cell": {"a": 7.494, "c": 5.057}, "sites": [["Cs", "2d", "1/3", "2/3", 0.1147], ["Sn", "1a", 0, 0, 0], ["O", "6g", 0.0708, 0.26, 0.7722], ["O", "6g", 0.0775, 0.7158, 0.682], ["H", "6g", 0.0308, 0.7312, 0.5019]], "relaxed_in": "r²SCAN+rVV10", "starting_structure": "a measured one from the Crystallography Open Database"}, "ground_state": {"method": "r²SCAN+rVV10", "program": "dft", "energy_above_hull_meV_per_atom": 221, "magnetic_order": "none"}, "notes_on_the_results": {"notes": ["Holes, whose edge lies at L: 55 mₑ in the ab plane and 2.91 along c, with a harmonic mean of 7.89. Their density-of-states mass, with all bands and valleys, is 15.1 mₑ. At the edge's own wavevector, the next band lies 0.05 eV lower. Among the states within 0.1 eV of the edge, that vertical distance falls to zero."]}, "run_times": {"this_property": ["r²SCAN+rVV10 single point with band energies, 5 runs (21 atoms, 36 k-points): from 7 s (bands at 44 k-points) to 16 s (bands at 320 k-points) on 16 vCPUs (AMD EPYC), summing to 65 s.", "r²SCAN+rVV10 single point with band energies (21 atoms, 36 k-points, bands at 1 k-point): 8 s on 4 vCPUs (AMD EPYC).", "BoltzTraP2, band interpolation and Boltzmann transport (21 atoms, 3 bands, 442 irreducible k-points): 5 s on 4 vCPUs (AMD EPYC).", "Together these used 18 vCPU-minutes."]}}